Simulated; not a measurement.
{"formula": "CeScO2Se", "space_group": "P4mm", "property": "relaxed structure and formation energy", "method": {"name": "r²SCAN", "program": "dft", "known_error": "On oxides and halides in our tests, it missed measured formation enthalpies by 0.07 eV per atom and volumes by 1% on average."}, "notes": ["A learned potential took the relaxation's first steps, and DFT finished it. No distortion of lower symmetry was looked for, except any that an order of spins or orbitals brings, so the crystal may be unstable against one.", "The hull is built from a list of measured and predicted phases of these elements, in the same method. Most of those were relaxed by a learned potential and then loosely by DFT, which in a few left the potential's cell as it was.", "In our tests the cohesive energies of 22 transition metals missed by 0.4 eV per atom on average, and a compound carries its elements' errors in proportion.", "Our list of phases has no other structure of this formula, so none was compared.", "r²SCAN leaves the 4f electron of trivalent Ce at the Fermi level, which can make an insulator a metal. A partly filled 4f shell has several states in r²SCAN, and a calculation can end in one that is up to 0.1 eV per atom above the lowest.", "Its gap is called direct or indirect in the zone of the magnetic cell, which is twice as large as the crystal's primitive cell and folds its bands.", "Beside the open 4f shell of trivalent Ce, Eu or Yb, the gap in r²SCAN usually opens at the 4f levels, and was 4 to 8 times too narrow in our tests on five oxides.", "r²SCAN can choose the wrong magnetic order, or give one to a crystal that really has none.", "The moment on Ce is the spin alone, without the orbital moment, which opposes the spin and is usually larger."], "caution": "Some of these results are doubtful; see the notes after them.", "structure": {"cell": {"a": 3.972, "c": 6.062}, "sites": [["Ce", "1a", 0, 0, 0], ["Sc", "1b", 0.5, 0.5, 0.3299], ["O", "2c", 0.5, 0, 0.2243], ["Se", "1b", 0.5, 0.5, 0.7621]], "relaxed_in": "r²SCAN", "before_relaxation": {"source": "a calculated one from the Alexandria database", "space_group": "P4mm", "cell": {"a": 3.963, "c": 6.119}, "sites": [["Ce", "1a", 0, 0, 0], ["Sc", "1b", 0.5, 0.5, 0.3332], ["O", "2c", 0.5, 0, 0.2228], ["Se", "1b", 0.5, 0.5, 0.7635]]}}, "values": {"formation_energy_eV_per_atom": -3.291, "energy_above_hull_meV_per_atom": 33, "cohesive_energy_eV_per_atom": 6.53, "band_gap_eV": 0.74, "gap_is_direct": true, "least_direct_gap_eV": 0.74, "density_g_per_cm3": 5.14, "volume_Å3_per_atom": 19.12, "magnetic_order": "antiferromagnetic", "kind_of_order_is_decided_in_this_method": false, "net_moment_μB_per_formula_unit": 0.0, "dimensions_of_bonding": 3, "is_polar": true, "nearest_neighbours_Å": {"Sc–O": 2.09, "Ce–O": 2.41, "Sc–Se": 2.62}, "neighbours": {"Ce": "4 O at 2.41 Å and 4 Se at 3.16 Å", "Sc": "4 O at 2.09 Å and 1 Se at 2.62 Å [ScO₄Se square pyramid; 1 more Se at 3.44 Å]", "O": "2 Sc at 2.09 Å (144° apart) and 2 Ce at 2.41 Å", "Se": "1 Sc at 2.62 Å and 4 Ce at 3.16 Å"}, "shortest_distances_of_other_pairs_Å": {"Ce–Sc": 3.45, "Ce–Ce": 3.97, "Sc–Sc": 3.97}, "lowest_mixture_of_other_formulas": [{"formula": "Sc2O3", "space_group": "Ia-3", "share_of_atoms": 0.5, "formation_energy_eV_per_atom": -3.857, "structure_is_from": "the Materials Project"}, {"formula": "Ce2OSe2", "space_group": "Pnma", "share_of_atoms": 0.5, "formation_energy_eV_per_atom": -2.791, "structure_is_by_analogy": true}], "energy_above_that_mixture_meV_per_atom": 33}, "notes_on_the_results": {"notes": ["Through its 4 O and 4 Se, Ce shares faces with 4 Ce, edges with 4 Sc, and corners with 4 Ce and 4 Sc. Through its 4 O and 1 Se, Sc shares edges with 4 Ce, and corners with 4 Ce and 4 Sc (Sc–O–Sc 144°).", "The formation energy is relative to fcc Ce, hcp Sc (ferromagnetic in r²SCAN, unlike the real metal; the moments lower that metal by about 40 meV per Sc atom), O₂ molecules and trigonal Se.", "The magnetic order is undecided, since the states that were compared may fill their orbitals differently."]}, "run_times": {"relaxation_and_ground_state": ["The learned potential PET-MAD, first guess at the structure, which DFT may not use (5 atoms): 13 s on 4 vCPUs (Intel Xeon).", "r²SCAN single point, 12 runs: from 7 s (5 atoms, 128 k-points, light settings) to 63 s (10 atoms, 224 k-points, spin-polarised) on 4 vCPUs (Intel Xeon), summing to 4.8 min.", "r²SCAN relaxation (5 atoms, 192 k-points, spin-polarised, 8 steps): 2.0 min on 4 vCPUs (Intel Xeon).", "r²SCAN relaxation (10 atoms, 96 k-points, spin-polarised, 5 steps): 41 s on 16 vCPUs (Intel Xeon).", "r²SCAN single point with band energies (10 atoms, 224 k-points, bands at 124 k-points, spin-polarised): 62 s on 16 vCPUs (Intel Xeon).", "r²SCAN single point with band energies (10 atoms, 224 k-points, bands at 8 k-points, spin-polarised): 69 s on 4 vCPUs (Intel Xeon).", "Together these used 60 vCPU-minutes."]}}